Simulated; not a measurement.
{"formula": "Ba(AsF6)2", "space_group": "P1", "property": "point defect", "of": {"defect": "interstitial F"}, "method": {"name": "r²SCAN+rVV10 supercell at one k-point, searched from several starting structures in PBEsol, corrected for its size, and set against HSE06's band edges", "program": "VASP 6.6.1, with our DFT code for the band edges and the permittivity, and pydefect 0.10.1 for the correction"}, "notes": ["Charges from +1 to −1 were calculated, in a supercell of 60 atoms whose images lie 9.8 Å apart. There, at one mean-value k-point, away from Γ, VASP relaxed eight defect structures with PBEsol, and then, with r²SCAN+rVV10, the best at each charge that the defect held. A relaxation stops, often at its first step in the second functional, once it is predicted to gain under 4 meV more in the first or 8 meV in the second, and that gain is counted. One that runs out of steps may have up to 50 meV left. The size correction (after Kumagai and Oba) uses a static permittivity of 3.8 to 4.9 by axis.", "Each charge's spin was chosen at a k-point that splits degenerate levels, and in PBEsol unless another came close there, so a higher one may be the true one. Only its likeliest places were calculated, so a lower one may have been missed. Only the nearest neighbours are listed, so longer bonds may be left out.", "The remaining notes are on the crystal's structure and ground state.", "The gap of a halide in r²SCAN+rVV10 is typically 25 to 35% too narrow, by our tests."], "caution": "Some of these results are doubtful; see the notes after them.", "structure": {"cell": {"a": 4.907, "b": 5.307, "c": 9.556, "alpha": 76.6, "beta": 74.54, "gamma": 62.52}, "sites": [["Ba", "1a", 0, 0, 0], ["As", "1a", 0.4859, 0.5433, 0.2646], ["As", "1a", 0.9002, 0.6747, 0.7371], ["F", "1a", 0.0508, 0.512, 0.9065], ["F", "1a", 0.1001, 0.8836, 0.7138], ["F", "1a", 0.0845, 0.7476, 0.2861], ["F", "1a", 0.2105, 0.407, 0.652], ["F", "1a", 0.4546, 0.4612, 0.0965], ["F", "1a", 0.4509, 0.2412, 0.3538], ["F", "1a", 0.5191, 0.8523, 0.1496], ["F", "1a", 0.5228, 0.6446, 0.4104], ["F", "1a", 0.5892, 0.9331, 0.8489], ["F", "1a", 0.6913, 0.4653, 0.7942], ["F", "1a", 0.7356, 0.8453, 0.5885], ["F", "1a", 0.8889, 0.3548, 0.2093]], "relaxed_in": "r²SCAN+rVV10", "starting_structure": "a guess, made by putting other elements into another crystal's structure, and relaxing or resizing it with learned potentials"}, "values": {"stable_charges": null, "transition_levels": null, "formation_energy_with_fermi_level_at_valence_band_top_eV": null, "formation_energy_with_fermi_level_in_mid_gap_eV": null}, "ground_state": {"method": "r²SCAN+rVV10", "program": "our DFT code", "energy_above_hull_meV_per_atom": 0, "magnetic_order": "none"}, "notes_on_the_results": {"notes": ["The band edges are HSE06's, by our DFT code, 8.1 eV apart. Aligned by the mean electrostatic potential, HSE06's valence-band top lies 1.18 eV below r²SCAN+rVV10's, and its conduction-band bottom 0.56 eV above r²SCAN+rVV10's, whose gap is 6.32 eV with the supercell's settings. Unless it is said below, a deep level stays put while those edges move, so its depth changes by that edge's shift.", "The defect's levels aren't settled, since at a charge of −1 the whole cell rearranged. Started from the same rearrangement, the perfect supercell gains nothing that matters in PBEsol, so the rearrangement is the defect's own, and reaches too far for this cell.", "The study goes on without counting those runs of the defect, so none of the numbers below is settled. That leaves no calculated state at a charge of −1, though one there may be stable. It may lie far lower, so any formation energy below may be far too high, and any charge beyond those that were calculated is a guess. As the Fermi level rises through the gap, the defect's charge goes from +1 to 0. (+1/0) lies 1.88 eV above the valence-band top and 6.18 eV below the conduction-band bottom.", "At a charge of 0, with one unpaired electron and 82% of the atoms' spin on one F, it has 2 F at 2.01 to 2.06 Å, and 2 F atoms have moved 0.8 Å away from it. At a charge of +1, it has 2 F at 1.59 to 1.78 Å.", "Formation energy, not settled: 2.47 eV with the Fermi level in mid-gap (0.59 eV at the valence-band top and 2.47 eV at the conduction-band bottom), under the conditions of growth that favour the defect most, with a chemical potential, counted from the element at 0 K, of −1.09 eV for F, in equilibrium with F₂ gas at 1000 K and 1 bar. Under the conditions that favour it least, it costs 1.27 eV more.", "At a charge of −1 at least one starting structure didn't settle, or rearranged the whole cell, and is left out.", "These further numbers aren't settled. A state at a charge of −1 isn't counted, since the whole cell rearranged. If it is counted, then by r²SCAN+rVV10's own states, at +1, 0 and −1, (0/−1) lies 2.95 eV above the valence-band top. The formation energy in mid-gap is then 1.39 eV, under the conditions of growth that favour the defect most."], "on_the_method": {"known_error": "This sort of defect wasn't checked systematically, but donors' levels deeper than 0.1 eV were 0.4 eV from measured ones on average, and anion vacancies' 0.6 eV; formation energies were 0.5 eV off for Schottky and Frenkel pairs, nearly all in halides, and a like calculation of neutral oxygen vacancies was 0.8 eV off."}}, "run_times": {"this_property": ["Our DFT code, r²SCAN single point (15 atoms, 60 k-points): 22 s on 4 vCPUs (AMD EPYC).", "Our DFT code, r²SCAN single point (15 atoms, 192 k-points): 12 s on 16 vCPUs (AMD EPYC).", "Our DFT code, r²SCAN single point with band energies, 2 runs (15 atoms, 60 k-points): 9 s (bands at 52 k-points) and 17 s (bands at 176 k-points) on 16 vCPUs (AMD EPYC).", "Our DFT code, HSE06 single point with band energies (15 atoms, 24 k-points, bands at 2 k-points): 84 s on 16 vCPUs (AMD EPYC).", "Our DFT code, r²SCAN single point with band energies (15 atoms, 96 k-points, bands at 4 k-points): 11 s on 16 vCPUs (AMD EPYC).", "Our DFT code, r²SCAN DFPT Γ-point phonons, permittivity and Born charges with their ground state (15 atoms, 60 k-points, further k-points of its own for the field's response): 45 s on 16 vCPUs (AMD EPYC).", "pydefect, finite-size charge corrections, 9 runs: 2 to 3 s each on 4 vCPUs, summing to 23 s.", "Its runs, timed or not, include those on the perfect crystal, and any on an element, but not those behind its hull of competing phases."]}}